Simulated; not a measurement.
{"material": "BaRh3Pb6", "space_group": "Cmcm (63)", "method": "Plane-wave PAW DFT in our DFT code, on a perfect, fully ordered crystal, which may really be disordered, or stable only at another pressure or temperature. The main method, r²SCAN, relaxed it at 0 K within its space group, and searched its primitive cell for a lower electronic or magnetic state. Its Fermi surface is in r²SCAN, PBEsol, LAK (the meta-GGA of Lebeda, Aschebrock and Kümmel), HSE06 and r²SCAN with spin–orbit coupling, all from that structure and any moments, with no further search. Spin–orbit coupling is left out unless it's named. The interpolated bands were cut into sheets at a row of energies, for a thermal mean at 295 K, and Chambers's formula was summed over the electrons' semiclassical orbits on them, without magnetic breakdown. Except in any section on phonons, the scattering isn't calculated. Every state is assumed to have either the same mean free path λ or the same relaxation time, whose size then cancels from the weak-field Hall coefficient. In r²SCAN, PBEsol, LAK, HSE06 and r²SCAN with spin–orbit coupling the sheets are the program's coarser ones, since the run with the usual ones failed. The Hall tensors for assumed scattering in r²SCAN, PBEsol, LAK, HSE06 and r²SCAN with spin–orbit coupling, at 295 and 0 K, and any bands' parts of them, come instead from further runs, in which our own code summed the weak-field limit of Chambers's formula over the sheets' triangles, with no orbits. Those sheets were cut at the usual accuracy. In r²SCAN, PBEsol and LAK that sum took a denser row of energies, since its terms change sharply with energy.", "definitions": "The Hall tensor R is that of E = (R B) × J, and is negative for electrons. Its mean is a third of its trace. The Hall density is 1/|eR|, from that mean, and counts the carriers only for a single round pocket. ρλ is the resistivity times an equal path, and its mean is that of the mean conductivity. The Hall mobility is the size of the mean R over the mean resistivity, so in an anisotropic metal it mixes directions. It's left out where the anisotropy is extreme, or puts it above the mobility for every choice of axes. The ballistic conductance is per area of the named plane. x lies along a, y in the plane of a and b, and z at right angles to both.", "tests": "Our tests, as shares of a Hall tensor's largest component (or of 0.5e-10 m³/C, if that is more), for assumed scattering: in the main method, finer meshes and sheets moved about 4,000 metals' tensors at 0 K by a median 0.3%, about one in 100 by over 10%, and the worst by 56%. Our own sum over the triangles stands in for the orbits where the usual sheets failed, where ρλ differs over tenfold between directions, or where the tensors at 0 and 295 K lie very far apart. In PBEsol, VASP with BoltzTraP2 repeated 131 cells of up to 8 atoms within a median 2.5% for equal paths and 5% for equal times, though a tenth were over about 20% off, and the worst 73%. The finer settings moved the mean transverse magnetoresistance at 100 T nm by a median 0.3% of itself and up to 20%, where it's over 0.001%. HSE06's k-mesh is twice as coarse as the others', and neither it nor the phonons' meshes were tested.", "lab_check": "Our Hall coefficients missed their lab check, which was fixed beforehand for equal paths. In 15 nonmagnetic compounds at room temperature, two of them silicides and none an aluminide, the main method's differed from the measured ones by a median 59%, with one sign wrong, and 5 of 14 elements' signs were wrong too. For equal times the compounds' differed by 57%, with no sign wrong. With the phonons' own scattering they differed by 39%, with no sign wrong, in the 14 that gave a value. Most of the measurements are of films or were read off figures, and three doubtful ones were left out. Other studies of three of our worst misses, which we looked for only afterwards, differ from those used by up to tenfold and lie nearer to ours, so these figures may overstate our errors up to twofold.", "doubts": ["Some of these results are doubtful; see the notes after them."], "with_the_phonons'_scattering": "Its phonons weren't calculated, so its stability is unchecked too.", "Hall_coefficient_at_295_K_for_assumed_scattering_1e-10_m3_C": {"r²SCAN": {"equal_mean_free_paths": {"field along a": -0.889, "field along b": 2.2, "field along c": -0.187, "mean": 0.373}, "equal_relaxation_times": {"field along a": 3.08, "field along b": 4.43, "field along c": 4.37, "mean": 3.96}}, "PBEsol": {"equal_mean_free_paths": {"field along a": -1.3, "field along b": 2.21, "field along c": -1.55, "mean": -0.211}, "equal_relaxation_times": {"field along a": 2.62, "field along b": 4.32, "field along c": 1.99, "mean": 2.97}}, "LAK": {"equal_mean_free_paths": {"field along a": -0.942, "field along b": 2.7, "field along c": -1.65, "mean": 0.036}, "equal_relaxation_times": {"field along a": 3.04, "field along b": 4.49, "field along c": 2.3, "mean": 3.28}}, "HSE06": {"equal_mean_free_paths": {"field along a": 0.125, "field along b": 2.72, "field along c": 5.3, "mean": 2.71}, "equal_relaxation_times": {"field along a": 3.35, "field along b": 4.39, "field along c": 4.8, "mean": 4.18}}, "r²SCAN with spin–orbit coupling": {"equal_mean_free_paths": {"field along a": 2.28, "field along b": 0.773, "field along c": 12.7, "mean": 5.27}, "equal_relaxation_times": {"field along a": 4.26, "field along b": 3.02, "field along c": 4.05, "mean": 3.77}}}, "its_mean_for_equal_paths": {"sign": "The methods disagree on its sign.", "range_across_methods_1e-10_m3_C": 5.48, "as_percent_of_their_mean_size": 320.0, "equal_times_give_the_opposite_sign_in": ["PBEsol"]}, "from_that_mean": {"r²SCAN": {"sign": "as of holes", "Hall_density_1e22_per_cm3": 16.7, "Hall_density_per_atom": 4.31, "Hall_mobility_for_each_nm_of_path_cm2_V_s": 0.144}, "HSE06": {"sign": "as of holes", "Hall_density_1e22_per_cm3": 2.3, "Hall_density_per_atom": 0.594, "Hall_mobility_for_each_nm_of_path_cm2_V_s": 1.04}, "r²SCAN with spin–orbit coupling": {"sign": "as of holes", "Hall_density_1e22_per_cm3": 1.19, "Hall_density_per_atom": 0.306, "Hall_mobility_for_each_nm_of_path_cm2_V_s": 1.78}}, "by_band_in_r²SCAN_for_equal_paths": {"about": "The bands near the Fermi level, upwards in energy, but for those with next to no part. Two that a screw axis sticks together on a face of the zone count as one.", "bands": [{"percent_of_the_conductivity": 5.7, "part_of_the_mean_Hall_coefficient_1e-10_m3_C": 0.935}, {"percent_of_the_conductivity": 35.2, "part_of_the_mean_Hall_coefficient_1e-10_m3_C": 0.978}, {"percent_of_the_conductivity": 26.2, "part_of_the_mean_Hall_coefficient_1e-10_m3_C": -0.893}, {"percent_of_the_conductivity": 32.9, "part_of_the_mean_Hall_coefficient_1e-10_m3_C": -0.647}]}, "magnetoresistance": {"about": "The rise of the resistivity in a field, in % and to no finer than 0.001, for equal paths. It depends only on the field times the path. A mean is over fields and currents along x, y and z. These values have no lab check.", "transverse_mean": {"r²SCAN": {"100 T nm": 4.6, "1000 T nm": 110.0}, "PBEsol": {"100 T nm": 4.6, "1000 T nm": 110.0}, "LAK": {"100 T nm": 4.7, "1000 T nm": 110.0}, "HSE06": {"100 T nm": 4.7, "1000 T nm": 110.0}, "r²SCAN with spin–orbit coupling": {"100 T nm": 2.8, "1000 T nm": 79.0}}, "longitudinal_mean": {"r²SCAN": {"100 T nm": 2.1, "1000 T nm": 24.0}, "PBEsol": {"100 T nm": 2.1, "1000 T nm": 25.0}, "LAK": {"100 T nm": 2.3, "1000 T nm": 25.0}, "HSE06": {"100 T nm": 2.1, "1000 T nm": 22.0}, "r²SCAN with spin–orbit coupling": {"100 T nm": 0.94, "1000 T nm": 18.0}}, "in_r²SCAN_at_100_T_nm": {"field along x": {"current along x": 1.4, "current along y": 7.5, "current along z": 0.28}, "field along y": {"current along x": 8.7, "current along y": 4.7, "current along z": 1.2}, "field along z": {"current along x": 3.2, "current along y": 6.7, "current along z": 0.3}}}, "Fermi_surface": {"r²SCAN": {"rho_lambda_1e-16_ohm_m2": {"along a": 27.0, "along b": 135.0, "along c": 14.0, "mean": 25.9}, "mean_speed_1e5_m_s": 5.17, "ballistic_conductance_1e15_S_m2": {"(001)": 0.424, "(100)": 0.271, "(010)": 0.101, "(110)": 0.263, "(101)": 0.395, "(011)": 0.419, "(111)": 0.391}}, "PBEsol": {"rho_lambda_1e-16_ohm_m2": {"along a": 28.7, "along b": 141.0, "along c": 13.8, "mean": 26.3}, "mean_speed_1e5_m_s": 4.83, "ballistic_conductance_1e15_S_m2": {"(001)": 0.425, "(100)": 0.259, "(010)": 0.0987, "(110)": 0.251, "(101)": 0.395, "(011)": 0.42, "(111)": 0.391}}, "LAK": {"rho_lambda_1e-16_ohm_m2": {"along a": 26.7, "along b": 140.0, "along c": 14.1, "mean": 25.9}, "mean_speed_1e5_m_s": 5.25, "ballistic_conductance_1e15_S_m2": {"(001)": 0.423, "(100)": 0.273, "(010)": 0.0986, "(110)": 0.264, "(101)": 0.394, "(011)": 0.418, "(111)": 0.39}}, "HSE06": {"rho_lambda_1e-16_ohm_m2": {"along a": 27.5, "along b": 152.0, "along c": 13.8, "mean": 26.0}, "mean_speed_1e5_m_s": 6.21, "ballistic_conductance_1e15_S_m2": {"(001)": 0.428, "(100)": 0.267, "(010)": 0.0938, "(110)": 0.258, "(101)": 0.399, "(011)": 0.423, "(111)": 0.395}}, "r²SCAN with spin–orbit coupling": {"rho_lambda_1e-16_ohm_m2": {"along a": 42.0, "along b": 123.0, "along c": 14.4, "mean": 29.6}, "mean_speed_1e5_m_s": 4.48, "ballistic_conductance_1e15_S_m2": {"(001)": 0.398, "(100)": 0.194, "(010)": 0.0978, "(110)": 0.19, "(101)": 0.362, "(011)": 0.393, "(111)": 0.359}}}, "at_0_K": {"Hall_coefficient_1e-10_m3_C": {"r²SCAN": {"equal_mean_free_paths": {"field along a": -1.58, "field along b": 1.68, "field along c": -8.07, "mean": -2.65}, "equal_relaxation_times": {"field along a": 2.24, "field along b": 4.25, "field along c": 4.35, "mean": 3.61}}}, "largest_change_of_a_component_with_finer_meshes_and_sheets_in_r²SCAN": {"equal_mean_free_paths": {"1e-10_m3_C": 0.033, "percent_of_the_largest_component": 0.4}, "equal_relaxation_times": {"1e-10_m3_C": 0.043, "percent_of_the_largest_component": 1.0}}}, "copper_calculated_likewise": {"Hall_coefficient_at_295_K_1e-10_m3_C": {"with_the_phonons'_scattering": {"r²SCAN": -0.399, "PBEsol": -0.389, "RPBE": -0.477}, "equal_mean_free_paths": {"r²SCAN": -0.357, "PBEsol": -0.358, "LAK": -0.35, "HSE06": -0.375}, "equal_relaxation_times": {"r²SCAN": -0.452, "PBEsol": -0.453, "LAK": -0.444, "HSE06": -0.472}}, "transverse_magnetoresistance_at_100_T_nm_percent": {"r²SCAN": 0.027, "PBEsol": 0.027, "LAK": 0.027, "HSE06": 0.028}}, "structure_in_r²SCAN": {"conventional_cell": {"lengths_A": [8.294, 27.2853, 4.5597], "angles_deg": [90.0, 90.0, 90.0]}, "primitive_vectors_A": [[4.147, -13.6426, 0.0], [4.147, 13.6426, 0.0], [0.0, 0.0, 4.5597]], "fractional_sites": [["Ba", 0.9097, 0.0903, 0.25], ["Ba", 0.0903, 0.9097, 0.75], ["Rh", 0.4626, 0.5374, 0.25], ["Rh", 0.5374, 0.4626, 0.75], ["Rh", 0.4722, 0.9064, 0.25], ["Rh", 0.5278, 0.0936, 0.75], ["Rh", 0.0936, 0.5278, 0.25], ["Rh", 0.9064, 0.4722, 0.75], ["Pb", 0.7508, 0.2492, 0.25], ["Pb", 0.2492, 0.7508, 0.75], ["Pb", 0.3651, 0.6349, 0.25], ["Pb", 0.6349, 0.3651, 0.75], ["Pb", 0.3713, 0.0271, 0.25], ["Pb", 0.6287, 0.9729, 0.75], ["Pb", 0.9729, 0.6287, 0.25], ["Pb", 0.0271, 0.3713, 0.75], ["Pb", 0.7468, 0.6558, 0.25], ["Pb", 0.2532, 0.3442, 0.75], ["Pb", 0.3442, 0.2532, 0.25], ["Pb", 0.6558, 0.7468, 0.75]]}, "notes_on_the_results": {"doubts": ["In HSE06 the program warned of a possible lower state, with a gap or unpaired spins, though true metals can get that warning too. None was searched for.", "For a field along at least one axis, the Hall coefficient's sign depends on the scattering.", "In r²SCAN its bands' parts of the mean Hall coefficient for equal paths nearly cancel, so unequal scattering could change even its sign.", "In r²SCAN its ρλ differs 9.6-fold between directions, so a polycrystal's Hall coefficient can lie far from this mean.", "In HSE06 the Hall tensor's terms change sharply with energy, which our row of energies may not resolve, so at 295 K it may be 10% off or more."]}, "run_times": ["r²SCAN relaxation of the crystal, with a search for lower electronic states, in our DFT code (20 atoms): 1,368 s on 32 vCPUs (Intel Xeon).", "r²SCAN Fermi sheets at 295 K, with their orbits in a magnetic field, in our DFT code, in which at least one calculation stopped for want of memory: 233 s on 16 vCPUs (AMD EPYC).", "r²SCAN Fermi sheets at 295 K, with their orbits in a magnetic field, in our DFT code (20 atoms): 370 s on 16 vCPUs (Intel Xeon).", "r²SCAN Fermi sheets at 0 K, with their orbits in a magnetic field, in our DFT code, 2 runs (20 atoms): 119 to 628 s each on 16 vCPUs (AMD EPYC, Intel Xeon).", "PBEsol Fermi sheets at 295 K, with their orbits in a magnetic field, in our DFT code, in which at least one calculation stopped for want of memory: 339 s on 16 vCPUs (Intel Xeon).", "PBEsol Fermi sheets at 295 K, with their orbits in a magnetic field, in our DFT code (20 atoms): 119 s on 16 vCPUs (AMD EPYC).", "LAK Fermi sheets at 295 K, with their orbits in a magnetic field, in our DFT code, in which at least one calculation stopped for want of memory: 642 s on 16 vCPUs (Intel Xeon).", "LAK Fermi sheets at 295 K, with their orbits in a magnetic field, in our DFT code (20 atoms): 175 s on 16 vCPUs (AMD EPYC).", "HSE06 Fermi sheets at 295 K, with their orbits in a magnetic field, in our DFT code, in which at least one calculation stopped for want of memory: 539 s on 16 vCPUs (AMD EPYC).", "HSE06 Fermi sheets at 295 K, with their orbits in a magnetic field, in our DFT code (20 atoms): 126 s on 16 vCPUs (AMD EPYC).", "r²SCAN with spin–orbit coupling Fermi sheets at 295 K, with their orbits in a magnetic field, in our DFT code, in which at least one calculation stopped for want of memory: 2,366 s on 16 vCPUs (Intel Xeon).", "r²SCAN with spin–orbit coupling Fermi sheets at 295 K, with their orbits in a magnetic field, in our DFT code (20 atoms): 306 s on 16 vCPUs (Intel Xeon).", "r²SCAN Fermi sheets at 295 K, for the sum over their triangles, in our DFT code, 2 runs (20 atoms): 571 to 1,266 s each on 16 vCPUs (AMD EPYC).", "PBEsol Fermi sheets at 295 K, for the sum over their triangles, in our DFT code, 2 runs (20 atoms): 1,013 to 1,257 s each on 16 vCPUs (AMD EPYC, Intel Xeon).", "LAK Fermi sheets at 295 K, for the sum over their triangles, in our DFT code, 2 runs (20 atoms): 1,109 to 1,798 s each on 16 vCPUs (AMD EPYC, Intel Xeon).", "HSE06 Fermi sheets at 295 K, for the sum over their triangles, in our DFT code (20 atoms): 1,921 s on 16 vCPUs (AMD EPYC).", "r²SCAN with spin–orbit coupling Fermi sheets at 295 K, for the sum over their triangles, in our DFT code, in which at least one calculation stopped for want of memory: 499 s on 16 vCPUs (Intel Xeon).", "r²SCAN with spin–orbit coupling Fermi sheets at 295 K, for the sum over their triangles, in our DFT code (20 atoms): 4,826 s on 32 vCPUs (Intel Xeon).", "r²SCAN Fermi sheets at 0 K, for the sum over their triangles, in our DFT code (20 atoms): 336 s on 16 vCPUs (Intel Xeon)."]}